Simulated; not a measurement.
{"formula": "MgH2", "space_group": "P4_2/mnm", "property": "electronic permittivity and Born charges", "method": {"name": "HSE06 perturbation theory, with the ions held, on the structure from r²SCAN", "program": "dft", "known_error": "In our tests of HSE06 on 19 crystals without moments, the electronic permittivity was typically 2% from the measured one, and at worst 35% too low."}, "notes": ["The indices and the reflectance, at normal incidence, hold well below the gap and above the vibrations, and the polarisability is by Clausius and Mossotti's relation. A single permittivity is a mean over directions, and the single index and the reflectance follow from the mean electronic permittivity. The principal indices are listed lowest first, and the birefringence is their spread.", "Tensors have x along a and y in the plane of a and b, and a Born tensor is that of the atom at its site's listed position, with a row for each direction of the field.", "The structure's stability wasn't tested in HSE06.", "The remaining notes are on the crystal's structure and ground state.", "The gap in r²SCAN is typically 20 to 30% too narrow, by our tests."], "values": {"electronic_permittivity": 3.67, "refractive_index": 1.92, "principal_refractive_indices": [1.912, 1.912, 1.923], "birefringence": 0.011, "reflectance_below_the_gap": 0.099, "electronic_polarisability_Å3_per_formula_unit": 3.39, "electronic_permittivity_tensor": [[3.65, 0, 0], [0, 3.65, 0], [0, 0, 3.7]], "born_charges_e": [{"site": "Mg", "mean": 1.89, "tensor": [[1.86, 0.12, 0], [0.12, 1.86, 0], [0, 0, 1.96]]}, {"site": "H", "mean": -0.95, "tensor": [[-0.93, -0.22, 0], [-0.22, -0.93, 0], [0, 0, -0.98]]}]}, "measured": ["The measured refractive index is 1.96, for light polarised along c, for the extraordinary ray at 589.3 nm (quoted by Isidorsson et al., arXiv:cond-mat/0305418, 2003).", "The measured refractive index is 1.95, for light polarised in the basal plane, for the ordinary ray at 589.3 nm (quoted by Isidorsson et al., arXiv:cond-mat/0305418, 2003).", "An index that is measured with visible or near-infrared light lies above its long-wavelength limit, and the more so the nearer the light is to the gap.", "Measured: refractive index 1.95 (alpha, rutile type, at 589.3 nm, in the basal plane, optical measurement).", "Measured: refractive index 1.96 (at 589 nm, greatest principal value)."], "structure": {"cell": {"a": 4.485, "c": 2.996}, "sites": [["Mg", "2a", 0, 0, 0], ["H", "4f", 0.3047, 0.3047, 0]], "relaxed_in": "r²SCAN", "starting_structure": "a measured one from the Crystallography Open Database"}, "ground_state": {"method": "r²SCAN", "program": "dft", "energy_above_hull_meV_per_atom": 0, "magnetic_order": "none"}, "run_times": {"this_property": ["HSE06 single point (6 atoms, 48 k-points): 6 s on 16 vCPUs (AMD EPYC).", "HSE06 DFPT permittivity and Born charges with their ground state (6 atoms, 48 k-points, further k-points of its own for the field's response): 13 s on 16 vCPUs (AMD EPYC).", "Together these used 5.1 vCPU-minutes."]}}